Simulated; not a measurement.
{"formula": "V4As2N", "space_group": "Pbam", "property": "plasma frequency and Fermi velocity", "method": {"name": "r²SCAN", "program": "The DFT code and BoltzTraP2 26.3.1", "known_error": "In our tests on 28 metals, its plasma frequencies missed the measured ones by 13% in the median and were mostly too high, most of all in the magnets Fe and FeSn, at 1.7 and 2.6 times the measured."}, "notes": ["BoltzTraP2 interpolated the bands from 210 irreducible k-points. The sums over the Fermi surface are at 300 K, without spin–orbit coupling. The plasma frequency is Drude's, unscreened. All electrons are taken to have one mean free path λ, which isn't calculated. Correlations that make electrons heavier are left out.", "These are the figures of the magnetic order that is given, and can change much with that order.", "The remaining notes are on the crystal's structure and ground state.", "r²SCAN can give a metal moments that are too large, or that the real one lacks, and can choose the wrong order."], "caution": "The crystal's structure or ground state is in some doubt; see the notes after the results.", "structure": {"cell": {"a": 6.261, "b": 9.262, "c": 3.13}, "sites": [["V", "4g", 0.1846, 0.0724, 0], ["V", "4h", 0.1301, 0.8065, 0.5], ["As", "4g", 0.0669, 0.3509, 0], ["N", "2b", 0, 0, 0.5]], "relaxed_in": "r²SCAN", "starting_structure": "a calculated one from the Alexandria database"}, "values": {"plasma_frequency_eV": 2.66, "rms_fermi_velocity_1e5_m_per_s": 2.34, "resistivity_times_mean_free_path_1e-16_ohm_m2": 17.7, "lowest_plasma_frequency_eV": 2.45, "highest_plasma_frequency_eV": 2.95, "resistivity_times_mean_free_path_along_best_axis_1e-16_ohm_m2": 15.6, "resistivity_times_mean_free_path_along_worst_axis_1e-16_ohm_m2": 19.2, "spin_polarisation_of_current_percent": -16}, "ground_state": {"method": "r²SCAN", "program": "dft", "energy_above_hull_meV_per_atom": 92, "magnetic_order": "ferrimagnetic", "kind_of_order_is_decided_in_this_method": false}, "notes_on_the_results": {"notes": ["The plasma frequency is 2.95 eV along b, 2.56 along a and 2.45 along c, with a root mean square of 2.66.", "The resistivity times λ is 15.6 × 10⁻¹⁶ Ω m² along b, 18.6 along a and 19.2 along c, with a harmonic mean of 17.7.", "The mean plasma frequency is 1.72 eV for the majority spin and 2.03 eV for the minority spin, which add in squares. In these sums the two spins have 0.34 and 0.30 states per eV and atom, with root-mean-square velocities of 2.09 and 2.59 × 10⁵ m/s. With one relaxation time, the current's spin polarisation is 16%, in favour of the minority spin.", "The remaining notes are on the crystal's structure and ground state.", "The magnetic order is undecided, since the lowest states are too close to rank with confidence."]}, "run_times": {"this_property": ["r²SCAN single point with band energies, 3 runs (14 atoms, 480 k-points, spin-polarised): from 28 s (bands at 90 k-points) to 58 s (bands at 320 k-points) on 16 vCPUs (Intel Xeon), summing to 2.1 min.", "BoltzTraP2, band interpolation and Boltzmann transport, 2 runs (14 atoms): 5 s (16 bands, 90 irreducible k-points) and 5 s (18 bands, 210 irreducible k-points) on 4 vCPUs (AMD EPYC).", "Together these used 34 vCPU-minutes."]}}